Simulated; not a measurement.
{"material": "amorphous SiO₂/largely crystalline HfO₂ with an oxide layer of 75% Al and 25% P", "family": "dipole layers between amorphous silica and largely crystalline hafnia", "design": {"dopant": "Al", "codopant": "P", "share": 25}, "added_cations_1e14_per_cm2": {"Al": 5.44, "P": 1.81}, "method": "Learned potentials made this structure. NEP89 quenched the two films, and PET-MAD relaxed them, and then, with every mass set to 25 u, melted the middle of the stack at 5000 K, held it at 3200 K for 4.5 ps, cooled it to 1400 K in 9 ps and then to 100 K, and relaxed it. r²SCAN at 500 eV (PAW, Γ point, dipole correction) then relaxed it for up to 12 steps, towards 0.12 eV/Å. Atoms tagged 0 stayed where the potentials put them, and those tagged 2 moved as one body. The undoped stacks' and crystalline oxides' values were calculated beforehand in the DFT code, with the same PAW files. A threshold shift is the vacuum step of a blank, which is the same stack with a layer of HfO₂, less this stack's. In trials with P alone, no chain of bonds joined the silica to the hafnia in 3 of 16 cells. The shift of such a cell is that of two separate faces with the oxide between them, and not of a bonded gate stack.", "check_against_measurements": "This method missed its check: for six elements, differences between mean shifts were 0.32 V off, where 0.25 was allowed and predicting no change gives 0.44. That supports a large change's direction, and not its size. The other quantities are unchecked. Measured with Al alone, in other stacks: +40 mV for each 10¹⁴/cm² (Suarez-Segovia et al., IEEE Electron Device Letters), and +0.12 V for 0.56 nm of its oxide (Zheng et al., IEEE Transactions on Electron Devices, 2022). No measured shift was compared for P.", "limits": "There is no silicon channel, gate metal or fixed charge, and the layer was put at the interface by hand. The potentials have no explicit long-range electrostatics. PET-MAD's energies favour large dipoles more than r²SCAN's do, so it probably exaggerates differences between layers. The slab's free faces can set its gap. The melt's height is fixed by an assumed volume for each oxide, which the added thickness mostly repeats.", "note": "This is one small glass. Its step scatters from glass to glass by 0.6 to 1.2 V, depending on the layer, so only the mean of many is a prediction. A state's shares are as the DFT code divides it among the atoms, and another division would give other shares.", "zero_of_the_shifts": "The blank only adds HfO₂ to HfO₂, which should shift nothing, yet its vacuum step lies 0.26 ± 0.05 V from that of the stack with no layer, for an unknown cause. So the zero of these shifts is unsure by about that much, and those from the blank were mostly more negative than the measured ones.", "threshold_shift_of_all_cells_V": {"mean": 0.041, "standard_error": 0.094, "cells": 127, "mean_from_the_stack_with_no_layer": 0.302}, "r2SCAN": {"vacuum_step_hafnia_less_silica_eV": -2.236, "slab_gap_eV": 3.717, "highest_filled_state_shares": {"O": 0.94, "Si": 0.0, "Hf": 0.04, "Al": 0.02, "P": 0.0}, "lowest_empty_state_shares": {"O": 0.41, "Si": 0.0, "Hf": 0.59, "Al": 0.0, "P": 0.0}, "threshold_shift_V": 1.439, "largest_force_left_eV_per_angstrom": 0.093, "dopants": {"Al": {"effective_coordination_number": 4.17, "oxygen_bond_angstrom": 1.79, "share_of_its_oxygens_on_Si": 0.18, "share_of_its_oxygens_on_Hf": 0.65}, "P": {"effective_coordination_number": 3.9, "oxygen_bond_angstrom": 1.533, "share_of_its_oxygens_on_Si": 0.14, "share_of_its_oxygens_on_Hf": 0.43}}, "Si_O_Si_bridges": 45, "oxygens_on_one_Si": 6, "O_O_bonds": 0}, "structure_from_the_learned_potentials": {"cell_angstrom": [10.5, 10.5, 29.0], "elements": "O Si O O Si O O O Si O O O Si Si O O Si O O Si Si Si O O O O O O O Si Si O O Si O Si Si O Si O O O O O O O Si O O Si O Si O Si O Si O O O Si O O O Si O O Si Si O O O O O O Hf O O Hf O Hf O Hf O O Hf O O O O O O Hf O O Hf Hf O O Hf O Hf O O O O O O Hf Hf Hf O Hf O Hf Hf O Hf O O O O Hf O O O Hf Hf O O Hf O O O Hf O O Hf O O O Hf O O O O O Al O Al P Al O O O O P O Al O O O O Al Al O O", "tags": "1110100111100111100000000110110111001101000010001111101001101001000010112221222212112121221121211111221121111122211211221122122112221211122212211111111111111111111111", "positions_angstrom": [[0.384, 9.757, 12.397], [9.653, 10.247, 13.339], [5.989, 6.198, 9.189], [5.727, 4.44, 7.376], [2.792, 8.275, 10.93], [9.86, 3.636, 5.977], [4.069, 10.345, 7.715], [7.73, 7.998, 10.676], [0.888, 2.186, 13.322], [6.842, 3.837, 9.726], [6.134, 7.942, 12.906], [3.89, 1.062, 5.373], [5.192, 7.603, 6.161], [6.013, 0.98, 10.967], [0.75, 4.879, 10.139], [3.243, 5.673, 9.102], [1.65, 6.005, 9.353], [2.062, 2.992, 5.725], [9.553, 6.292, 6.135], [6.739, 4.906, 8.534], [4.602, 10.347, 6.17], [10.162, 10.208, 6.603], [0.714, 2.523, 7.913], [4.682, 3.587, 5.289], [3.867, 2.398, 7.631], [8.243, 9.684, 12.744], [2.198, 1.471, 12.578], [0.279, 1.008, 5.805], [8.891, 2.269, 9.13], [8.555, 8.672, 9.445], [3.622, 2.554, 6.012], [1.667, 7.185, 10.466], [4.769, 1.393, 11.934], [7.093, 8.82, 11.952], [6.201, 0.14, 6.338], [4.479, 6.776, 9.004], [0.548, 10.105, 10.833], [0.456, 1.193, 10.37], [4.22, 1.172, 8.657], [3.159, 1.435, 9.898], [7.399, 4.626, 5.401], [4.439, 8.884, 5.463], [8.222, 4.952, 7.848], [5.248, 6.187, 5.366], [5.65, 1.225, 9.391], [1.017, 6.368, 7.842], [5.783, 4.693, 5.784], [9.318, 7.638, 8.47], [10.12, 5.735, 12.597], [10.439, 4.584, 11.544], [2.033, 9.629, 10.423], [3.305, 1.867, 11.454], [9.986, 1.368, 13.346], [8.778, 4.847, 6.301], [6.189, 9.93, 11.21], [7.301, 9.563, 6.84], [8.658, 9.953, 6.062], [0.768, 3.506, 12.427], [3.19, 8.402, 12.482], [10.303, 7.266, 7.226], [7.349, 1.835, 11.276], [10.142, 0.188, 8.157], [4.367, 7.405, 7.531], [8.049, 2.953, 10.331], [7.586, 9.566, 8.443], [0.325, 8.695, 6.572], [10.347, 1.604, 8.924], [0.586, 2.57, 6.297], [9.03, 3.886, 11.164], [6.732, 8.081, 6.438], [9.728, 9.442, 10.213], [4.149, 7.947, 10.075], [8.845, 9.466, 21.697], [5.346, 6.744, 21.896], [1.846, 8.218, 23.282], [3.569, 8.72, 19.858], [3.588, 1.822, 23.706], [0.092, 0.381, 22.176], [5.339, 4.214, 21.7], [0.092, 5.63, 22.183], [5.56, 4.023, 12.748], [5.348, 8.217, 23.286], [8.929, 3.47, 18.29], [0.088, 1.154, 20.04], [7.094, 0.38, 22.183], [3.593, 6.077, 20.066], [7.091, 1.819, 23.711], [7.012, 1.476, 20.024], [0.096, 9.513, 23.649], [1.844, 6.743, 21.894], [1.192, 3.25, 18.306], [8.821, 1.567, 19.147], [1.842, 1.494, 21.89], [9.388, 4.106, 15.294], [8.84, 2.966, 23.287], [2.356, 4.969, 18.563], [0.359, 8.389, 16.709], [7.626, 5.265, 13.604], [4.372, 7.398, 13.719], [5.2, 7.643, 17.926], [1.84, 2.965, 23.283], [7.099, 9.513, 23.659], [3.748, 2.978, 16.346], [9.767, 9.734, 14.827], [3.595, 7.073, 23.706], [1.96, 0.435, 18.095], [3.828, 1.088, 20.123], [5.177, 7.645, 19.891], [5.319, 4.082, 16.668], [5.208, 2.609, 20.017], [0.092, 1.818, 23.707], [3.593, 5.63, 22.181], [8.844, 6.744, 21.895], [0.264, 10.031, 17.806], [2.023, 1.803, 19.473], [8.842, 1.496, 21.894], [10.343, 3.204, 16.677], [9.841, 1.324, 17.242], [3.598, 9.516, 23.657], [0.097, 7.071, 23.71], [3.452, 3.43, 19.406], [7.778, 5.149, 18.565], [5.351, 9.464, 21.701], [5.344, 1.492, 21.897], [6.097, 3.468, 18.4], [8.846, 8.217, 23.284], [7.093, 5.629, 22.184], [6.907, 8.57, 19.949], [0.929, 5.824, 19.736], [3.593, 0.38, 22.18], [7.083, 4.262, 23.66], [1.85, 9.465, 21.696], [8.813, 10.072, 18.67], [5.34, 2.968, 23.285], [6.761, 5.735, 20.12], [0.35, 8.817, 19.489], [1.934, 7.658, 19.844], [8.834, 4.216, 21.702], [7.097, 7.07, 23.711], [1.84, 4.214, 21.7], [8.78, 8.349, 19.735], [0.085, 4.262, 23.657], [3.588, 4.265, 23.658], [3.983, 5.439, 17.214], [7.868, 8.256, 16.322], [2.258, 7.106, 17.827], [1.186, 6.81, 16.1], [5.033, 7.915, 15.575], [2.5, 3.706, 15.424], [6.354, 4.591, 14.034], [3.802, 7.183, 16.765], [6.789, 5.705, 16.946], [1.426, 4.885, 16.388], [2.723, 7.117, 15.262], [6.49, 3.457, 15.036], [3.997, 4.39, 12.611], [3.904, 5.857, 12.331], [9.359, 5.421, 14.139], [3.478, 3.543, 11.439], [5.334, 5.561, 14.651], [10.094, 6.707, 15.12], [1.203, 2.567, 14.929], [6.418, 7.467, 16.602], [9.409, 8.262, 15.644], [8.934, 6.704, 18.685], [3.242, 4.013, 13.865]]}, "structure_after_r2SCAN": {"cell_angstrom": [10.5, 10.5, 29.0], "elements": "O Si O O Si O O O Si O O O Si Si O O Si O O Si Si Si O O O O O O O Si Si O O Si O Si Si O Si O O O O O O O Si O O Si O Si O Si O Si O O O Si O O O Si O O Si Si O O O O O O Hf O O Hf O Hf O Hf O O Hf O O O O O O Hf O O Hf Hf O O Hf O Hf O O O O O O Hf Hf Hf O Hf O Hf Hf O Hf O O O O Hf O O O Hf Hf O O Hf O O O Hf O O Hf O O O Hf O O O O O Al O Al P Al O O O O P O Al O O O O Al Al O O", "tags": "1110100111100111100000000110110111001101000010001111101001101001000010112221222212112121221121211111221121111122211211221122122112221211122212211111111111111111111111", "positions_angstrom": [[0.471, 9.81, 12.366], [9.772, 10.329, 13.326], [5.992, 6.2, 9.19], [5.727, 4.44, 7.376], [2.799, 8.294, 10.874], [9.86, 3.636, 5.977], [4.069, 10.345, 7.715], [7.805, 8.0, 10.685], [0.996, 2.253, 13.261], [6.864, 3.851, 9.734], [6.253, 7.962, 12.858], [3.89, 1.062, 5.373], [5.192, 7.603, 6.161], [6.079, 1.0, 10.94], [0.795, 4.852, 10.066], [3.264, 5.666, 9.089], [1.676, 6.004, 9.322], [2.062, 2.992, 5.725], [9.553, 6.292, 6.135], [6.739, 4.906, 8.534], [4.602, 10.347, 6.17], [10.162, 10.208, 6.603], [0.714, 2.523, 7.913], [4.682, 3.587, 5.289], [3.867, 2.398, 7.631], [8.36, 9.699, 12.795], [2.289, 1.526, 12.538], [0.279, 1.008, 5.805], [8.893, 2.273, 9.107], [8.577, 8.687, 9.432], [3.622, 2.554, 6.012], [1.692, 7.173, 10.449], [4.84, 1.406, 11.916], [7.218, 8.86, 11.948], [6.201, 0.14, 6.338], [4.479, 6.776, 9.004], [0.575, 10.125, 10.79], [0.473, 1.217, 10.365], [4.22, 1.172, 8.657], [3.172, 1.412, 9.896], [7.399, 4.626, 5.401], [4.439, 8.884, 5.463], [8.222, 4.952, 7.848], [5.248, 6.187, 5.366], [5.664, 1.229, 9.378], [1.017, 6.368, 7.842], [5.783, 4.693, 5.784], [9.318, 7.638, 8.47], [10.234, 5.813, 12.473], [10.503, 4.608, 11.473], [2.03, 9.62, 10.326], [3.393, 1.898, 11.415], [10.086, 1.453, 13.3], [8.778, 4.847, 6.301], [6.316, 9.964, 11.205], [7.301, 9.563, 6.84], [8.658, 9.953, 6.062], [0.864, 3.58, 12.389], [3.23, 8.461, 12.416], [10.303, 7.266, 7.226], [7.406, 1.859, 11.266], [10.142, 0.188, 8.157], [4.367, 7.405, 7.531], [8.087, 2.978, 10.315], [7.586, 9.566, 8.443], [0.325, 8.695, 6.572], [10.347, 1.604, 8.924], [0.586, 2.57, 6.297], [9.095, 3.886, 11.148], [6.732, 8.081, 6.438], [9.736, 9.474, 10.212], [4.165, 7.972, 10.044], [9.299, 9.594, 21.45], [5.799, 6.871, 21.649], [2.3, 8.345, 23.035], [3.99, 8.848, 19.637], [4.041, 1.949, 23.459], [0.546, 0.508, 21.929], [5.792, 4.341, 21.452], [0.546, 5.757, 21.936], [5.729, 4.119, 12.545], [5.801, 8.344, 23.039], [9.297, 3.587, 18.18], [0.544, 1.217, 19.808], [7.547, 0.507, 21.936], [3.998, 6.196, 19.848], [7.545, 1.946, 23.464], [7.43, 1.552, 19.816], [0.549, 9.64, 23.402], [2.297, 6.87, 21.647], [1.551, 3.357, 18.169], [9.242, 1.655, 18.973], [2.296, 1.621, 21.643], [9.578, 4.234, 15.226], [9.293, 3.093, 23.04], [2.701, 5.064, 18.437], [0.652, 8.44, 16.56], [7.796, 5.354, 13.463], [4.467, 7.441, 13.579], [5.511, 7.676, 17.719], [2.294, 3.092, 23.036], [7.552, 9.64, 23.412], [4.006, 3.031, 16.176], [10.005, 9.876, 14.828], [4.049, 7.201, 23.459], [2.351, 0.527, 17.817], [4.27, 1.176, 19.872], [5.596, 7.771, 19.66], [5.582, 4.141, 16.457], [5.63, 2.706, 19.773], [0.546, 1.946, 23.46], [4.047, 5.757, 21.934], [9.298, 6.871, 21.648], [0.634, 10.155, 17.556], [2.457, 1.869, 19.215], [9.296, 1.624, 21.647], [10.636, 3.355, 16.552], [10.195, 1.455, 17.072], [4.051, 9.643, 23.41], [0.55, 7.198, 23.463], [3.862, 3.53, 19.2], [8.123, 5.257, 18.275], [5.804, 9.591, 21.454], [5.797, 1.62, 21.65], [6.475, 3.544, 18.147], [9.3, 8.344, 23.037], [7.546, 5.756, 21.937], [7.342, 8.66, 19.689], [1.268, 5.964, 19.621], [4.046, 0.507, 21.933], [7.537, 4.389, 23.413], [2.303, 9.592, 21.449], [9.224, 10.165, 18.474], [5.793, 3.095, 23.038], [7.202, 5.842, 19.873], [0.764, 8.943, 19.257], [2.346, 7.808, 19.652], [9.288, 4.343, 21.455], [7.551, 7.197, 23.464], [2.294, 4.342, 21.453], [9.21, 8.403, 19.486], [0.539, 4.389, 23.41], [4.042, 4.392, 23.41], [4.256, 5.496, 17.033], [8.106, 8.351, 16.152], [2.571, 7.188, 17.667], [1.421, 6.862, 15.945], [5.246, 7.978, 15.392], [2.745, 3.762, 15.277], [6.527, 4.65, 13.841], [4.072, 7.238, 16.591], [7.066, 5.781, 16.686], [1.685, 4.969, 16.229], [2.948, 7.14, 15.104], [6.687, 3.482, 14.798], [4.156, 4.447, 12.44], [4.029, 5.912, 12.161], [9.52, 5.517, 14.035], [3.616, 3.568, 11.306], [5.492, 5.579, 14.498], [10.326, 6.795, 14.974], [1.4, 2.646, 14.84], [6.666, 7.535, 16.356], [9.668, 8.338, 15.539], [9.315, 6.794, 18.364], [3.43, 4.064, 13.707]]}, "run_times": ["melt and quench of 2 cells with the learned potential PET-MAD, 64 runs (166 atoms): 2,057 to 5,194 s each on 4 vCPUs (AMD EPYC, Intel Xeon).", "r²SCAN relaxation, 127 runs (166 atoms): 99 to 726 s each on 16 vCPUs (AMD EPYC, Intel Xeon).", "HSE06 single point, 4 runs (166 atoms): 439 to 823 s each on 16 vCPUs (AMD EPYC, Intel Xeon)."]}